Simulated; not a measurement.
{"series": "cyclo[C(CH3)CH2CH2CHCH]*, on the clean faces of conductors", "what_changes": "the face", "about": "These values are gathered from the members' own records, and the series may have further members that aren't given here. A pair of members is compared in the methods that have both. The methods disagree on it if two put it in opposite orders, each by more than any stated margin, and it's otherwise too close to tell if one is within that margin. Signs are counted likewise. A percentage is null where the mean size is within the margin. Agreement between methods doesn't show that they're right.", "quantities": [{"quantity": "the energy of 6 CH4(g) → cyclo[C(CH3)CH2CH2CHCH]* + 7.5 H2(g), in eV", "methods_and_checks": ["Plane-wave PAW DFT. rev-vdW-DF2 made the structures and vibrations, from starts that learned potentials proposed, and r²SCAN+rVV10, optB88-vdW and RPBE are single points on those structures. optB88-vdW is close kin to rev-vdW-DF2, so their agreement shows little, and RPBE has no dispersion, so it binds large fragments too weakly. A star marks what is adsorbed. Each fragment is alone in its cell on a clean face, where a film that grows is crowded and rough. Energies are electronic, with no zero-point energy unless they say so. Against 9 binding energies of H, O and small molecules on Ru, Rh and Ir, derived from measurements, the mean absolute error was 0.33 eV (29% of the mean size) in rev-vdW-DF2, 0.49 (43%) in r²SCAN+rVV10, 0.33 (29%) in optB88-vdW and 0.29 (25%) in RPBE. In rev-vdW-DF2, all of them were too strong. RPBE's error is mostly that of NH₃ and two alkanes, which it binds too weakly or not at all. In rev-vdW-DF2, 7 differences between them of over 0.2 eV (0.61 on average) were 25% off, and 100% had the right sign. So rev-vdW-DF2 missed our pass mark (0.2 eV and 25%, with differences under 50% off and 85% right in sign). Trends between faces are barely tested. No measured case had a halogen, a precursor or a large ligand, or was on Mo or a compound."], "members": [{"member": "Al₃Sc(111)", "rev-vdW-DF2": 4.91, "r²SCAN+rVV10": 5.61, "optB88-vdW": 4.87, "RPBE": 6.69}, {"member": "D0₂₃-ZrAl₃(110)", "rev-vdW-DF2": 4.72, "r²SCAN+rVV10": 5.42, "optB88-vdW": 4.65, "RPBE": 6.35}, {"member": "HfN(100)", "rev-vdW-DF2": 4.39, "r²SCAN+rVV10": 4.78, "optB88-vdW": 4.2, "RPBE": 6.33}, {"member": "HfSi(210)", "rev-vdW-DF2": 4.99, "r²SCAN+rVV10": 5.7, "optB88-vdW": 4.95, "RPBE": 6.88}, {"member": "Ir(100)", "rev-vdW-DF2": 3.61, "r²SCAN+rVV10": 3.99, "optB88-vdW": 3.69, "RPBE": 5.95}, {"member": "Ir(111)", "rev-vdW-DF2": 4.01, "r²SCAN+rVV10": 4.39, "optB88-vdW": 4.07, "RPBE": 6.33}, {"member": "Ir(211)", "rev-vdW-DF2": 3.13, "r²SCAN+rVV10": 3.5, "optB88-vdW": 3.17, "RPBE": 5.15}, {"member": "Pt(111)", "rev-vdW-DF2": 3.86, "r²SCAN+rVV10": 4.21, "optB88-vdW": 3.89, "RPBE": 6.2}, {"member": "PtSi(011)", "rev-vdW-DF2": 4.0, "r²SCAN+rVV10": 4.41, "optB88-vdW": 4.05, "RPBE": 5.89}, {"member": "Rh(100)", "rev-vdW-DF2": 3.78, "r²SCAN+rVV10": 4.14, "optB88-vdW": 3.8, "RPBE": 6.11}, {"member": "Rh(111)", "rev-vdW-DF2": 4.01, "r²SCAN+rVV10": 4.38, "optB88-vdW": 4.06, "RPBE": 6.41}, {"member": "Rh(211)", "rev-vdW-DF2": 3.51, "r²SCAN+rVV10": 3.91, "optB88-vdW": 3.51, "RPBE": 5.64}, {"member": "Ru(0001)", "rev-vdW-DF2": 3.91, "r²SCAN+rVV10": 4.31, "optB88-vdW": 4.03, "RPBE": 6.36}, {"member": "ScSi(010)", "rev-vdW-DF2": 4.54, "r²SCAN+rVV10": 5.23, "optB88-vdW": 4.43, "RPBE": 6.28}, {"member": "ZrSi₂(021)", "rev-vdW-DF2": 4.55, "r²SCAN+rVV10": 5.17, "optB88-vdW": 4.5, "RPBE": 6.39}], "agreement": {"margin": 0.05, "all methods but RPBE": {"on_each_member's_sign": {"agree": 15, "disagree": 0}, "on_each_pair's_order": {"agree": 97, "disagree": 1, "too_close_to_tell": 7}}, "all methods": {"on_each_member's_sign": {"agree": 15, "disagree": 0}, "on_each_pair's_order": {"agree": 80, "disagree": 9, "too_close_to_tell": 16}}, "r²SCAN+rVV10 against rev-vdW-DF2": {"on_each_member's_sign": {"agree": 15, "disagree": 0}, "on_each_pair's_order": {"agree": 100, "disagree": 0, "too_close_to_tell": 5}, "mean_difference": 0.482, "mean_absolute_difference_as_percent_of_the_mean_size": 11.7, "mean_absolute_difference_in_changes_between_members_as_percent_of_their_mean_size": 25.0}, "optB88-vdW against rev-vdW-DF2": {"on_each_member's_sign": {"agree": 15, "disagree": 0}, "on_each_pair's_order": {"agree": 97, "disagree": 0, "too_close_to_tell": 8}, "mean_difference": -0.00333, "mean_absolute_difference_as_percent_of_the_mean_size": 1.5, "mean_absolute_difference_in_changes_between_members_as_percent_of_their_mean_size": 14.6}, "RPBE against rev-vdW-DF2": {"on_each_member's_sign": {"agree": 15, "disagree": 0}, "on_each_pair's_order": {"agree": 80, "disagree": 8, "too_close_to_tell": 17}, "mean_difference": 2.07, "mean_absolute_difference_as_percent_of_the_mean_size": 50.1, "mean_absolute_difference_in_changes_between_members_as_percent_of_their_mean_size": 51.0}}}]}